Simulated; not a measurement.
{"subject": "Diffusion of one Ag adatom on Ag(100)", "series": ["Adatoms on Ag(100), in which the adatom changes", "Ag adatoms on metals' fcc (100) faces, in which the substrate's metal changes", "Metals' own adatoms on metals' fcc (100) faces, in which the metal changes"], "substrate": "The cell has Ag₈₀ and one adatom, in 11.53 × 11.53 Å at 90°, and is 23.7 Å high. It was cut from the fcc crystal (a = 4.077 Å in r²SCAN+rVV10), with close-packed rows along x, and its lowest 32 atoms are held. The clean slab was relaxed in each semilocal method, also from one random shake, which found nothing lower by over 0.02 eV. No other reconstruction was tried, whatever the real face does.", "method": {"r²SCAN+rVV10": "Plane-wave PAW in the DFT code, with a cutoff of 450 eV (the middle of a smooth one), 3 × 3 k-points centred on Γ, Gaussian smearing of 0.15 eV extrapolated to zero, and a dipole correction. Sites and saddles were run without spin, unless a test of each found a lower magnetic state. Each site and saddle is converged to 0.03 eV/Å on DFT's own forces, and each saddle's DFT curvature along its path is negative or nearly zero, unless a doubt says otherwise. Forces had an SCF tolerance of 1e-6 eV an atom, which is looser than the default. Each energy had the default, and the program's search for lower electronic states.", "PBEsol": "Converged in the same way at its own lattice constant (-0.6%), with a cutoff of 420 eV. Its points began at r²SCAN+rVV10's, and it had no search of its own for other sites or paths.", "RPBE": "Converged in the same way at its own lattice constant (+3.3%), with a cutoff of 420 eV. Its points began at r²SCAN+rVV10's, and it had no search of its own for other sites or paths.", "search": "The learned potential PET-MAD-S v1.6.0, corrected to this case's 12 r²SCAN+rVV10 points, proposed the structures. From 4 unlike places it found 1 site and traced 1 path between sites, and 2 exchanges with one surface atom, of which DFT followed the lowest if it came within about 0.6 eV of the hops. Every energy here is DFT's, but which sites a saddle joins, and the stability of each point in other directions, rest on that corrected potential.", "left_out": "The energies have no zero-point or thermal part, and no spin–orbit coupling. The cell is neutral, and the surface has no defects but those named."}, "known_errors": ["Against 87 measured barriers on flat faces, mostly of metals, r²SCAN+rVV10's median error is 26% (0.08 eV), more often too high than too low, which misses our mark of 20%. Between cases that share an adatom or a substrate and differ by over 0.1 eV, it has the right order in 169 of 186 pairs, with a mean error of 47% of the mean difference. The measurements have errors too, and those of different laboratories sometimes differ severalfold. On the 67 that all three have, the median errors are 25% in r²SCAN+rVV10, 26% in PBEsol and 19% in RPBE.", "Against 26 measured adsorption energies of metal atoms, nearly all on metals, r²SCAN+rVV10's median error is 26% (0.53 eV; always guessing the measured median gives 15%), and it binds too strongly in 21. That misses our mark of 10%.", "A harder search from other starts, begun on another potential, was made for 24 random cases of this sort. It changed none of 31 barriers by over 0.03 eV, and 2 more had a value in only one of the searches. Rearranged structures are only met by chance, and it met one over 0.1 eV below the usual search's lowest in 1 of those cases. In one its lowest site was 1.6 eV (20%) higher.", "In 15 random cases on flat metals, two more layers with a finer k-mesh and more vacuum changed barriers by a mean of 0.01 eV (2% of their mean size) and at most 0.03 eV, and adsorption energies by a mean of 0.04 eV (1% or less of their mean size) and at most 0.14 eV. In 1 case the larger cell gave no barrier. In one more the two cells' lowest sites were unlike structures, 2.8 eV apart.", "In 11 random cases on flat metals, a wider cell changed barriers by a mean of 0.01 eV (3% of their mean size) and at most 0.07 eV, and adsorption energies by a mean of 0.04 eV (1% of their mean size) and at most 0.11 eV. In one more the two cells' lowest sites were unlike structures, 1.1 eV apart."], "meanings": "An adsorption energy is from the clean slab and the free atom, and is negative where the atom binds. A barrier for hopping is the highest saddle on the lowest route that was found from the adatom's lowest site to a copy of it, less that site's energy. A structure counts as rearranged, and not as a site, if an atom of the slab has left its place, or if the adatom lies over 2 Å below where it would touch the slab from above (by covalent radii). In an exchange the adatom takes a surface atom's place, and that atom becomes the adatom. Its barrier also counts from the lowest site.", "energies_eV": {"barrier for hopping, in the easiest direction": {"r²SCAN+rVV10": 0.542, "PBEsol": 0.564, "RPBE": 0.398}, "barrier for exchange with a surface atom": {"r²SCAN+rVV10": 0.702, "PBEsol": 0.753, "RPBE": 0.532}, "adsorption energy": {"r²SCAN+rVV10": -2.579, "PBEsol": -2.518, "RPBE": -1.672}}, "agreement_between_methods": ["The barrier for hopping spans 0.166 eV among these 3 methods, or 33% of their mean size.", "The adsorption energy spans 0.907 eV among these 3 methods, or 40% of their mean size.", "Of the easiest hop and exchange, the easiest hop is lower in r²SCAN+rVV10, PBEsol and RPBE.", "They agree on the sign of each energy that more than one of them gives."], "rates_per_second": {"about": "At 25, 100, 250 and 400 °C, for crossing one copy of that saddle from the site that its barrier counts from, by transition-state theory with no tunnelling or recrossing. Every method takes r²SCAN+rVV10's prefactors, which treat the adatom alone, on a held slab, as a quantum harmonic oscillator. The prefactors haven't been checked against measurements, and an error of 0.1 eV in a barrier changes a rate 49-fold at 25 °C and 5.6-fold at 400 °C.", "hopping, in the easiest direction": {"prefactor": "2.5e12, 2.5e12, 2.5e12, 2.5e12 (from vibrations of 2.6, 2.6 and 3.4 THz at the site, and 2.4 and 3.7 THz across the saddle)", "r²SCAN+rVV10": "1.7e3, 1.2e5, 1.5e7, 2.2e8", "PBEsol": "7.4e2, 6.1e4, 9.3e6, 1.5e8", "RPBE": "4.7e5, 1.1e7, 3.7e8, 2.6e9", "fastest_over_slowest": "6.4e2, 1.7e2, 40, 17"}, "exchange with a surface atom": {"prefactor": "2.5e12, 2.5e12, 2.5e12, 2.5e12 (assumed to be that for hopping in the easiest direction, so these rates may be tenfold off or more)", "r²SCAN+rVV10": "3.4e0, 8.4e2, 4.4e5, 1.4e7", "PBEsol": "4.7e-1, 1.7e2, 1.4e5, 5.8e6", "RPBE": "2.6e3, 1.7e5, 1.9e7, 2.6e8", "fastest_over_slowest": "5.4e3, 9.7e2, 1.3e2, 45"}}, "routes_in_r²SCAN+rVV10": {"barrier for hopping, in the easiest direction": "Routes of this height span the whole plane. On the corrected potential one of them has 1 move, of 2.9 Å, and advances by (2.9, 0.0) Å.", "barrier for exchange with a surface atom": "On the corrected potential the Ag atom that is pushed out ends 4.1 Å from where the adatom was."}, "sites_and_saddles_in_r²SCAN+rVV10": {"lowest site": {"place": "a fourfold hollow", "nearest_neighbours_A": "4 Ag at 2.73", "height_over_the_clean_slab's_outermost_atom_A": 1.76, "most_displaced_atom_of_the_slab": "Ag, by 0.06 Å", "adatom's_Bader_charge_e": -0.01, "adatom's_Hirshfeld_moment_muB": 0.0, "change_in_the_work_function_eV": -0.13, "atoms_around_the_adatom_A": "Ag 0.00 0.00 0.00; Ag -1.48 -1.48 -1.76; Ag -1.48 1.48 -1.76; Ag 1.48 1.48 -1.75; Ag 1.48 -1.48 -1.75; Ag 0.00 0.00 -3.77"}, "saddle of the hop": {"energy_over_the_lowest_site_eV": 0.542, "place": "a bridge", "nearest_neighbours_A": "2 Ag at 2.64", "height_over_the_clean_slab's_outermost_atom_A": 2.1, "most_displaced_atom_of_the_slab": "Ag, by 0.09 Å", "adatom's_Bader_charge_e": 0.0, "adatom's_Hirshfeld_moment_muB": 0.0, "change_in_the_work_function_eV": -0.18, "adatom's_rough_share_of_the_motion_along_the_path": 0.95, "atoms_around_the_adatom_A": "Ag 0.00 0.00 0.00; Ag -1.51 0.00 -2.16; Ag 1.51 0.00 -2.16; Ag -1.43 -2.86 -2.07; Ag -1.43 2.86 -2.07; Ag 1.44 -2.86 -2.07; Ag 1.44 2.86 -2.07"}, "saddle of the exchange": {"energy_over_the_lowest_site_eV": 0.702, "nearest_neighbours_A": "2 Ag at 2.63, 1 Ag at 2.64, 1 Ag at 2.86, 1 Ag at 3.03", "height_over_the_clean_slab's_outermost_atom_A": 1.07, "most_displaced_atom_of_the_slab": "Ag, by 1.70 Å, with its neighbours 2 Ag at 2.63, 1 Ag at 2.64, 1 Ag at 2.86, 1 Ag at 3.03 Å", "adatom's_Bader_charge_e": -0.04, "adatom's_Hirshfeld_moment_muB": 0.0, "change_in_the_work_function_eV": 0.01, "adatom's_rough_share_of_the_motion_along_the_path": 0.47, "atoms_around_the_adatom_A": "Ag 0.00 0.00 0.00; Ag -1.09 2.12 -1.11; Ag 2.12 -1.09 -1.11; Ag -1.86 -1.87 0.00; Ag 1.89 1.89 -1.03; Ag 0.44 0.44 -2.97; Ag 0.53 -2.40 -3.06; Ag -2.40 0.54 -3.06"}}, "clean_surface": {"work_function_eV": {"r²SCAN+rVV10": 4.29, "PBEsol": 4.39, "RPBE": 4.06}, "top_layer's_d_band_centre_from_the_Fermi_level_eV": {"r²SCAN+rVV10": {"Ag": -4.38}}}, "free_atom": {"moment_muB": {"r²SCAN+rVV10": 1.0, "PBEsol": 1.0, "RPBE": 1.0}}, "run_times": ["r²SCAN+rVV10 relaxation of a bulk metal in the DFT code (1 atoms): 8 s on 8 vCPUs (AMD EPYC).", "r²SCAN+rVV10 relaxation of a clean slab (80 atoms): 456 s on 16 vCPUs (AMD EPYC).", "search for sites and paths on the learned potential PET-MAD-S v1.6.0 (81 atoms): 149 s on 8 vCPUs (AMD EPYC).", "r²SCAN+rVV10 single points that steer the search in the DFT code, 2 runs (81 atoms): 99 to 126 s each on 16 vCPUs (AMD EPYC).", "search for sites and paths on the learned potential PET-MAD-S v1.6.0, corrected to the DFT points so far, 5 runs (81 atoms): 78 to 325 s each on 8 vCPUs (AMD EPYC).", "r²SCAN+rVV10 points that settle a minimum, and its search for lower states, in the DFT code (81 atoms): 439 s on 16 vCPUs (AMD EPYC).", "r²SCAN+rVV10 points that settle a saddle, and its search for lower states, in the DFT code, 2 runs (81 atoms): 446 to 474 s each on 16 vCPUs (AMD EPYC).", "r²SCAN+rVV10 single point of a clean slab, with the search for lower states, in the DFT code (80 atoms): 440 s on 16 vCPUs (AMD EPYC).", "r²SCAN+rVV10 states of a free atom in the DFT code (1 atoms): 28 s on 8 vCPUs (AMD EPYC).", "r²SCAN+rVV10 single points for the adatom's vibrations in the DFT code, 2 runs (81 atoms): 194 to 198 s each on 16 vCPUs (AMD EPYC).", "PBEsol relaxation of a bulk metal in the DFT code (1 atoms): 8 s on 8 vCPUs (AMD EPYC).", "PBEsol relaxation of a clean slab, 2 runs (80 atoms): 26 to 237 s each on 16 vCPUs (AMD EPYC).", "PBEsol single point of a clean slab, with the search for lower states, in the DFT code (80 atoms): 247 s on 16 vCPUs (AMD EPYC).", "PBEsol states of a free atom in the DFT code (1 atoms): 9 s on 8 vCPUs (AMD EPYC).", "PBEsol points that settle a minimum, and its search for lower states, in the DFT code (81 atoms): 193 s on 16 vCPUs (AMD EPYC).", "PBEsol points that settle a saddle, and its search for lower states, in the DFT code, 2 runs (81 atoms): 251 to 275 s each on 16 vCPUs (AMD EPYC).", "RPBE relaxation of a bulk metal in the DFT code (1 atoms): 8 s on 8 vCPUs (AMD EPYC).", "RPBE relaxation of a clean slab, 2 runs (80 atoms): 24 to 261 s each on 16 vCPUs (AMD EPYC).", "RPBE single point of a clean slab, with the search for lower states, in the DFT code (80 atoms): 280 s on 16 vCPUs (AMD EPYC).", "RPBE states of a free atom in the DFT code (1 atoms): 10 s on 8 vCPUs (AMD EPYC).", "RPBE points that settle a minimum, and its search for lower states, in the DFT code (81 atoms): 235 s on 16 vCPUs (AMD EPYC).", "RPBE points that settle a saddle, and its search for lower states, in the DFT code, 2 runs (81 atoms): 288 to 289 s each on 16 vCPUs (AMD EPYC)."]}